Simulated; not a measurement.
{"formula": "NaIn2F7", "space_group": "Cmmm", "property": "Bader charges", "method": {"name": "r²SCAN, with Bader's analysis of the density", "program": "our DFT code", "known_error": "In our tests on over 100 crystals, our DFT code's and VASP's mean charges of an element differed by 0.01 e in the median, and by about 0.3 e at most, in perchlorates, where our DFT code's match a calculation with all the electrons."}, "notes": ["A Bader charge is not an oxidation state: in a salt it's usually smaller, and in an alloy it also counts how the atoms share the space.", "Our own script averages the atoms' charges, and gives any maximum of the density on a bond between two like atoms of a non-metal or metalloid to those atoms.", "The remaining notes are on the crystal's structure and ground state.", "The gap of a halide in r²SCAN is typically 25 to 35% too narrow, by our tests."], "values": {"mean_charges_e": {"Na": 0.95, "In": 2.24, "F": -0.78}, "mean_basin_volumes_Å3": {"Na": 11.2, "In": 10.5, "F": 15.6}}, "structure": {"cell": {"a": 6.686, "b": 10.628, "c": 4.113}, "sites": [["Na", "2a", 0, 0, 0], ["In", "4j", 0, 0.3044, 0.5], ["F", "2c", 0.5, 0, 0.5], ["F", "4i", 0, 0.2868, 0], ["F", "8q", 0.1886, 0.1394, 0.5]], "relaxed_in": "r²SCAN", "starting_structure": "a calculated one from the Alexandria database"}, "ground_state": {"method": "r²SCAN", "program": "our DFT code", "energy_above_hull_meV_per_atom": 51, "magnetic_order": "none"}, "notes_on_the_results": {"notes": ["The basins leave out 3% of the cell, where the density is under 0.001 electrons per bohr³."]}, "run_times": {"this_property": ["Our DFT code, r²SCAN single point with Bader charges (10 atoms, 288 k-points): 26 s on 4 vCPUs (Intel Xeon)."]}}